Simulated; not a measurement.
{"formula": "Zr6PdAu5", "space_group": "C2/m", "property": "Mössbauer parameters", "of": {"nucleus": "197Au"}, "method": {"name": "r²SCAN", "program": "dft", "known_error": "Those of linear gold(I) were 11 to 38% too small, and those of square-planar gold(III) up to 1.9 mm/s off, most of all where the measured one is near zero. These runs use the DFT code's usual PAW data, as the ground state did."}, "notes": ["The hyperfine field rests on the calculated magnetic order, leaves out its orbital and dipolar parts, which can be as large, and isn't given as a value. It has hardly been tested at this nucleus, and may be several times off.", "Spin–orbit coupling is left out, which can move the gradients at and beside Au. In our tests it moved some heavy elements' by next to nothing, and Bi's in Bi₂Se₃ by over half.", "The gradients are those of the magnetic state, whose order, uneven filling of the orbitals or slight distortion can give a site a gradient or an asymmetry that the structure's symmetry forbids.", "Where the asymmetry is near 1, the signs and Vzz's axis say little.", "The line was fitted to shifts from −1.47 to +2.45 mm/s, so one outside that range may be further off.", "The remaining notes are on the crystal's structure and ground state.", "r²SCAN can give a metal moments that are too large, or that the real one lacks, and can choose the wrong order."], "values": {"sites": {"Au1": {"isomer_shift_mm_per_s": null, "quadrupole_splitting_mm_per_s": -1.84, "Vzz_1e21_V_per_m2": -15.6, "asymmetry": 0.82, "Vzz_axis": "at 51° to its shortest bond (to Zr)", "contact_hyperfine_field_T": null}, "Au2": {"isomer_shift_mm_per_s": null, "quadrupole_splitting_mm_per_s": 1.3, "Vzz_1e21_V_per_m2": 12.3, "asymmetry": 0.1, "Vzz_axis": "along b", "contact_hyperfine_field_T": null}, "Au3": {"isomer_shift_mm_per_s": null, "quadrupole_splitting_mm_per_s": -1.11, "Vzz_1e21_V_per_m2": -9.43, "asymmetry": 0.84, "Vzz_axis": "at 48° to its shortest bond (to Zr)", "contact_hyperfine_field_T": null}}}, "structure": {"cell": {"a": 14.744, "b": 6.525, "c": 5.032, "beta": 104.58}, "sites": [["Zr", "4g", 0, 0.2484, 0], ["Zr", "8j", 0.167, 0.2487, 0.7344], ["Pd", "2c", 0, 0, 0.5], ["Au", "2d", 0, 0.5, 0.5], ["Au", "4i", 0.1642, 0, 0.2546], ["Au", "4i", 0.333, 0, 0.7447]], "relaxed_in": "r²SCAN", "starting_structure": "a calculated one from the Alexandria database"}, "ground_state": {"method": "r²SCAN", "program": "dft", "energy_above_hull_meV_per_atom": 64, "magnetic_order": "antiferromagnetic"}, "notes_on_the_results": {"notes": ["The parameters are for atoms at rest. Velocities are for the γ ray of 77.3 keV. The splitting has the sign of eQVzz, for the ground level's tabulated quadrupole moment Q of +547 mb (Stone, IAEA, INDC(NDS)-0833, 2021). A site's number counts its element's sites in the structure's order.", "At Au1 the isomer shift comes out as +5.01 mm/s.", "At Au1 the calculation gives a contact hyperfine field of zero.", "At Au2 the isomer shift comes out as +5.23 mm/s.", "At Au2 the calculation gives a contact hyperfine field of size 25.7 T.", "At Au3 the isomer shift comes out as +5.26 mm/s.", "At Au3 the calculation gives a contact hyperfine field of size 26.9 T.", "By Löwdin's projections in the DFT code, Au1's d orbitals hold 9.53 electrons, and dxy + dx²−y² − (dxz + dyz)/2 − dz² is +0.03, with z along the axis of Vzz; Au2's d orbitals hold 9.52 electrons, and dxy + dx²−y² − (dxz + dyz)/2 − dz² is −0.04, with z along the axis of Vzz; Au3's d orbitals hold 9.53 electrons, and dxy + dx²−y² − (dxz + dyz)/2 − dz² is +0.01, with z along the axis of Vzz. These counts move charge from anions to cations, so they compare only between sites with like neighbours, and to about 0.03 electron. A positive imbalance makes Vzz more positive, but uneven p orbitals, which aren't counted, often outweigh it.", "The isomer shift is against a source in Pt, from the density at the nucleus by a straight line that is fitted to the measured shifts of 12 sites. It misses those by nearly a fifth of their range, so the shift isn't given as a value."]}, "run_times": {"this_property": ["r²SCAN single point with electric field gradients (24 atoms, 480 k-points, spin-polarised): 7.6 min on 16 vCPUs (Intel Xeon).", "r²SCAN single point with electric field gradients on a coarser k-mesh as a check (24 atoms, 200 k-points, spin-polarised): 3.3 min on 16 vCPUs (Intel Xeon).", "r²SCAN single point (24 atoms, 240 k-points, spin-polarised): 6.1 min on 16 vCPUs (Intel Xeon).", "Together these used 4.5 vCPU-hours."]}}